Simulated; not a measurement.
{"formula": "AcGaNpO6", "space_group": "P312", "property": "magnetic ground state among collinear orders", "method": {"name": "r²SCAN+U (U = 1 eV on Np)", "program": "dft", "known_error": "Our tests don't give its error for the magnetic order of a compound of Np or Pu, and it can choose the wrong order, or give one to a crystal that really has none."}, "notes": ["The moments are spins alone, and a site's is that within a sphere whose radius is about 0.4 of its atom's shortest bond.", "The values with spin–orbit coupling rest on a further run, with no atom moved and the spins started along c. All the others leave it out. A small change in an actinide's spin doesn't show that the coupling matters little.", "The moments on neptunium are the spins alone, without the orbital moment, which opposes the spin and is usually as large or larger. The real moments on neptunium, and their order, may be quite different, or they may vanish.", "With spin–orbit coupling a gap in r²SCAN+U is usually too narrow, so it needn't be nearer the real one than the gap without."], "caution": "Some of these results are doubtful; see the notes after them.", "structure": {"cell": {"a": 5.334, "c": 5.468}, "sites": [["Ga", "1a", 0, 0, 0], ["Ac", "1d", "1/3", "2/3", 0.5], ["Np", "1e", "2/3", "1/3", 0], ["O", "6l", 0.3242, 0.0299, 0.2069]], "relaxed_in": "r²SCAN+U (U = 1 eV on Np)", "starting_structure": "a calculated one from the Alexandria database"}, "values": {"magnetic_order": "ferromagnetic", "kind_of_order_is_decided_in_this_method": false, "net_moment_μB_per_formula_unit": 1.0, "magnetisation_T": 0.087, "site_moments_μB": {"Np": 1.07, "O": -0.05}, "with_spin_orbit": {"sizes_of_spin_moments_μB": {"Np": 0.99}, "net_spin_moment_μB_per_formula_unit": 0.95}, "without_it_on_the_same_k_points": {"sizes_of_spin_moments_μB": {"Np": 1.07}, "net_spin_moment_μB_per_formula_unit": 1.0}, "list_of_orders": [{"order": "spins opposed in none of the Np–Np pairs at 5.33 Å and all at 5.47 Å", "energy_meV_per_magnetic_atom": -0.1}, {"order": "parallel spins", "energy_meV_per_magnetic_atom": 0}, {"order": "spins opposed in 2/3 of the Np–Np pairs at 5.33 Å and all at 5.47 Å", "energy_meV_per_magnetic_atom": 0.0}, {"order": "spins opposed in 2/3 of the Np–Np pairs at 5.33 Å and none at 5.47 Å", "energy_meV_per_magnetic_atom": 0.1}]}, "ground_state": {"method": "r²SCAN+U", "program": "dft", "energy_above_hull_meV_per_atom": 24}, "notes_on_the_results": {"notes": ["By their coarse meshes of k-points, the list's energies can be several meV off.", "The lowest orders that were compared lie within 1 meV per magnetic atom of each other, so in this method the crystal would order only below about 10 K, if at all, unless other pairs of spins couple more strongly.", "The magnetic order is undecided, since the lowest states are too close to rank with confidence. One of them has opposed spins and no net moment, and the values are for another.", "No state is clearly lower than this one, of those found from five collinear starts. The list's distances and energies, per Np, are from rougher runs with fewer k-points, on the structure relaxed from parallel spins. With the full k-points, and relaxed only where that promised a gain, the best other state lies 0.1 meV per Np lower. That is so slight that parallel spins are shown by convention. The gap depends on the order: in r²SCAN+U and on the same k-points, another state, with opposed spins and no net moment, has a gap that is 0.07 eV wider. The list leaves out the state without moments, which lies at +894.", "The electrons with a U may settle in several states, and this is the lowest that a search found in this cell."]}}